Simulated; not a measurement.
{"formula": "NaScVF6", "space_group": "P4_2nm", "property": "relaxed structure and formation energy", "method": {"name": "r²SCAN+U (U = 1 eV on V)", "program": "dft", "known_error": "On oxides and halides with a U in our tests, it missed measured formation enthalpies by 0.03 eV per atom and volumes by 1% on average. Its competing phases and elements may have used any of our builds. Put on one zero, their energies agreed within 0.13 meV per atom in nine of ten, but about one magnetic run in fifty ended in another state."}, "notes": ["A learned potential took the relaxation's first steps, and DFT finished it. No distortion of lower symmetry was looked for, except any that an order of spins or orbitals brings, so the crystal may be unstable against one.", "The hull is built from a list of measured and predicted phases of these elements, in the same method. Most of those were relaxed by a learned potential and then loosely by DFT, which in a few left the potential's cell as it was.", "The energies of the metals with a U, and of O₂, F₂ and Cl₂, each have a shift that is fitted to measured formation enthalpies.", "In our tests on fluorides of Cr and Co, the method favoured the metal's higher valence by about 0.2 eV per metal atom, which bears on the energy above the hull.", "A label such as F1 counts that element's sites, in the structure's order.", "The formation energy is relative to bcc Na, hcp Sc (ferromagnetic in r²SCAN, unlike the real metal; the moments lower that metal by about 40 meV per Sc atom), V's fitted energy and F₂'s fitted energy.", "Our list of phases has no other structure of this formula, so none was compared.", "In our tests on five chlorides and bromides, the gap in r²SCAN with a U was up to 1.5 eV too narrow. We have tested no fluoride, whose gap may be several eV too narrow.", "r²SCAN+U can choose the wrong magnetic order, or give one to a crystal that really has none."], "caution": "Some of these results are doubtful; see the notes after them.", "structure": {"cell": {"a": 4.915, "c": 9.778}, "sites": [["Na", "2a", 0, 0, 0], ["Sc", "2a", 0, 0, 0.3335], ["V", "2a", 0, 0, 0.6688], ["F", "4c", 0.1824, 0.1824, 0.4963], ["F", "4c", 0.201, 0.201, 0.1841], ["F", "4c", 0.2088, 0.2088, 0.8231]], "relaxed_in": "r²SCAN+U (U = 1 eV on V)", "before_relaxation": {"source": "a calculated one from the Alexandria database", "space_group": "P4_2nm", "cell": {"a": 5.001, "c": 9.933}, "sites": [["Na", "2a", 0, 0, 0], ["Sc", "2a", 0, 0, 0.3335], ["V", "2a", 0, 0, 0.6691], ["F", "4c", 0.1811, 0.1811, 0.4953], ["F", "4c", 0.2003, 0.2003, 0.1854], ["F", "4c", 0.2109, 0.2109, 0.8229]]}}, "values": {"formation_energy_eV_per_atom": -3.577, "energy_above_hull_meV_per_atom": 8, "band_gap_eV": 2.47, "gap_is_direct": true, "least_direct_gap_eV": 2.47, "density_g_per_cm3": 3.27, "volume_Å3_per_atom": 13.12, "magnetic_order": "ferromagnetic", "kind_of_order_is_decided_in_this_method": false, "net_moment_μB_per_formula_unit": 3.0, "dimensions_of_bonding": 3, "is_polar": true, "nearest_neighbours_Å": {"Sc–F": 2.02, "V–F": 2.08, "Na–F": 2.21}, "neighbours": {"Na": "6 F (2 at 2.21, 2 at 2.26 and 2 at 2.28 Å) [NaF₆ octahedron, angles 76 to 102°]", "Sc": "6 F (2 at 2.02, 2 at 2.03 and 2 at 2.04 Å) [ScF₆ octahedron, angles 77 to 98°]", "V": "6 F (2 at 2.08, 2 at 2.09 and 2 at 2.11 Å) [VF₆ octahedron, angles 74 to 99°]", "F1": "1 Sc at 2.04 Å, 1 V at 2.11 Å and 1 Na at 2.21 Å", "F2": "1 Sc at 2.02 Å, 1 V at 2.08 Å and 1 Na at 2.28 Å", "F3": "1 Sc at 2.03 Å, 1 V at 2.09 Å and 1 Na at 2.26 Å"}, "shortest_distances_of_other_pairs_Å": {"Na–V": 3.24, "Na–Sc": 3.26, "Sc–V": 3.28}, "lowest_mixture_of_other_formulas": [{"formula": "NaScF4", "space_group": "P3_1", "share_of_atoms": 0.667, "formation_energy_eV_per_atom": -3.88}, {"formula": "VF2", "space_group": "P4_2/mnm", "share_of_atoms": 0.333, "formation_energy_eV_per_atom": -2.998, "structure_is_from": "the Materials Project"}], "energy_above_that_mixture_meV_per_atom": 8}, "notes_on_the_results": {"notes": ["The lowest orders that were compared lie within 1 meV per magnetic atom of each other, so in this method the crystal would order only below about 10 K, if at all, unless other pairs of spins couple more strongly.", "Through its 6 F, Na shares edges with 1 Sc and 1 V, and corners with 4 Sc and 4 V. Through its 6 F, Sc shares edges with 1 Na and 1 V, and corners with 4 Na and 4 V. Through its 6 F, V shares edges with 1 Na and 1 Sc, and corners with 4 Na and 4 Sc.", "The magnetic order is undecided, since the lowest states are too close to rank with confidence.", "The gap depends on the order: in r²SCAN+U and on the same k-points, another state, with opposed spins and no net moment, has a gap that is 0.05 eV wider.", "Occupations of the d shells' natural orbitals, out of 1 for each spin, with U = 1 eV on V: V, majority 0.99 × 3, 0.11, 0.10 and minority 0.09 × 2, 0.03 × 3.", "The band gap is direct, at Γ. Both edges of the gap belong to the majority spin."]}, "run_times": {"relaxation_and_ground_state": ["The learned potential PET-OMat, first guess at the structure, which DFT may not use (18 atoms): 8 s on 4 vCPUs (AMD EPYC).", "r²SCAN+U single point, 10 runs: from 10 s (18 atoms, 32 k-points, light settings) to 91 s (36 atoms, 16 k-points, spin-polarised, light settings) on 4 vCPUs (Intel Xeon), summing to 5.4 min.", "r²SCAN+U single point, 3 runs (spin-polarised): from 14 s to 28 s (both of those: 18 atoms, 192 k-points) on 16 vCPUs (Intel Xeon), summing to 60 s.", "r²SCAN+U relaxation (18 atoms, 75 k-points, spin-polarised, 5 steps): 15 s on 16 vCPUs (Intel Xeon).", "r²SCAN+U single point with band energies, 2 runs (18 atoms, 192 k-points, spin-polarised): 18 s (bands at 10 k-points) and 29 s (bands at 46 k-points) on 16 vCPUs (Intel Xeon).", "Together these used 55 vCPU-minutes."]}}